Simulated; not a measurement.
{"formula": "Y2CrZnC", "space_group": "P4/mmm", "property": "magnetic moments under pressure", "method": {"name": "r²SCAN, from cells of slightly less and more volume with the shape and atoms relaxed, at 0 K", "program": "dft", "known_error": "In our tests of r²SCAN on three strongly magnetic metals, the net moment's fall with pressure was within 12% of the measured one in two of them, but three times too small in YFe₂, and in 29 crystals whose d ln m/d ln V was 1 or more, another meta-GGA found no magnetic order in half, and typically differed by a factor of two in the rest."}, "notes": ["The remaining notes are on the crystal's structure and ground state.", "r²SCAN puts the magnetic metals Cr, Fe and Co too low in energy beside many of their compounds, so one that has been made can seem unstable, most of all where that element is among its competing phases.", "r²SCAN can give a metal moments that are too large, or that the real one lacks, and can choose the wrong order."], "values": {"log_moment_slope_with_log_volume": 0.8, "hydrostatic_bulk_modulus_GPa": 91.0}, "structure": {"cell": {"a": 4.991, "c": 3.889}, "sites": [["Y", "2e", 0, 0.5, 0.5], ["Cr", "1a", 0, 0, 0], ["Zn", "1c", 0.5, 0.5, 0], ["C", "1b", 0, 0, 0.5]], "relaxed_in": "r²SCAN", "starting_structure": "a calculated one from the Alexandria database"}, "ground_state": {"method": "r²SCAN", "program": "dft", "energy_above_hull_meV_per_atom": 18, "magnetic_order": "ferromagnetic"}, "notes_on_the_results": {"notes": ["With 2% less and more volume (steps of 0.02 in ln V), and the shape and atoms relaxed, in the same magnetic order, the pressure changes by +1.89 and −1.75 GPa, which is a bulk modulus of 91.0 GPa. Each 1% of volume changes a by 0.37% and c by 0.27%.", "The integral of the spin density's size, which is 0.87 μB per atom, changes by −1.61% when squeezed and by +1.58% when stretched, so d ln m/d ln V is 0.80. The net moment changes by −0.016 and +0.015 μB per formula unit."]}, "run_times": {"this_property": ["r²SCAN relaxation in a fixed cell, 5 runs (5 atoms, 882 k-points, spin-polarised, 1 step): 9 to 10 s each on 16 vCPUs (AMD EPYC), summing to 47 s."]}}